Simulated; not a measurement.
{"material": "amorphous C₆₅Si₃₅ at 2.189 g/cm³", "family": "covalent amorphous films", "design": {"base": "C", "second": "Si", "second_percent": 35, "third": null, "third_percent": 0, "fourth": null, "fourth_percent": 0, "packing": 80}, "nominal_atomic_percent": {"C": 65.0, "Si": 35.0}, "method": "One cell of this glass, which learned potentials quenched from the melt and DFT then relaxed. One cell's values scatter about the glass's. Springs hindered gas molecules from forming while it was hot, and where there is Si they also hinder any O from bonding to C or H. The density is an input. So fast a quench leaves far more dangling bonds than a real film has, and the composition may really crystallise or unmix. VASP then calculated the cells in r²SCAN+rVV10 at one k-point, without spin. A cell counts as relaxed if no force is over 0.15 eV/Å. A learned potential proposes how the ions follow a strain or a field, and directions in which it slides are pinned. That can leave one cell's modulus a fifth too high. The moduli are Voigt's averages, an upper bound. Neighbours are counted within 0.4 Å of the sum of their covalent radii but not across four-membered rings, and their means are over the atoms other than hydrogen. The mean bond length averages each kind of bond's median, and leaves out bonds to hydrogen. The formation energy is from the elements' crystals and molecules, whose runs had their own cutoff and k-meshes, with no correction. The electrons' responses are plain r²SCAN's. The spectrum is of independent electrons on a finer mesh, with the empty bands raised by HSE06's shift. The index is at 633 nm, from ε∞ in a finite field, with that spectrum's dispersion. A defect's absorption can pull a cell's index below √ε∞.", "check_against_measurements": {"summary": "Against measurements on deposited films, at their measured densities, this method's mean error, and its root-mean-square error in a change, were: Young's modulus 15% high and 31% (9 cases, and 4 with no value); index 31% high and 76% (10 cases, and 7 with no value); dielectric constant κ 4% low and 23% (13 cases, and 1 with no value). Over amorphous materials of all sorts, they were 1% high and 2% for 50 bond lengths, and 1% high and 13% for 53 coordination numbers. The index did no better than predicting no change. No formation energy or thermal conductivity was compared.", "properties": {"Young's modulus": {"bar": "missed, with an error in a change of 31%, against a bar of 22% and 143% for predicting no change", "least_change_taken_as_resolved": "37%"}, "dielectric constant κ": {"bar": "missed, with an error in a change of 23%, against a bar of 15% and 40% for predicting no change", "least_change_taken_as_resolved": "27%"}, "mean bond length": {"bar": "missed, with an error in a change of 2.7% among films, against a bar of 2% and 22% for predicting no change", "least_change_taken_as_resolved": "4%"}, "mean coordination number": {"bar": "missed, with an error in a change of 13% (15% among films), against a bar of 10% and 69% for predicting no change", "least_change_taken_as_resolved": "17%"}}, "failed": {"refractive index": "an error in a change of 76%, against a bar of 3.5% and 18% for predicting no change"}}, "atoms_in_the_cell": {"C": 65, "Si": 35}, "density_g_per_cm3": 2.189, "youngs_modulus_gpa": 189.477, "mean_coordination": 3.56, "mean_bond_length_angstrom": 1.796, "formation_energy_ev_per_atom": 0.503, "pressure_gpa": -2.795, "bulk_modulus_gpa": 112.035, "shear_modulus_gpa": 77.774, "hse06_gap_between_levels_at_gamma_ev": 0.341, "failures": ["It gave no response to a field. Its gap in r²SCAN is under 0.25 eV, which is too narrow for a finite field."], "structure_from_the_learned_potential": {"cubic_cell_side_angstrom": 11.019, "positions_angstrom": {"C": [[0.785, 3.907, 0.344], [9.866, 5.953, 1.129], [2.791, 4.906, 10.612], [5.466, 9.142, 2.099], [2.362, 10.497, 9.876], [7.216, 6.319, 7.394], [2.212, 7.946, 5.955], [8.285, 0.16, 2.411], [2.68, 2.419, 10.865], [5.226, 10.508, 1.799], [1.33, 0.086, 3.508], [1.127, 7.812, 1.516], [2.347, 10.871, 4.339], [8.502, 2.202, 6.242], [2.19, 7.678, 7.331], [8.745, 1.28, 5.187], [3.771, 7.66, 9.457], [5.694, 2.009, 10.431], [0.533, 10.388, 8.026], [7.28, 5.365, 6.444], [0.587, 8.123, 9.811], [4.846, 8.014, 6.037], [9.927, 2.599, 2.075], [10.345, 0.142, 11.014], [4.469, 7.117, 1.272], [4.593, 7.83, 7.44], [1.154, 8.227, 3.931], [6.74, 8.479, 2.1], [6.088, 9.236, 9.15], [7.111, 3.822, 4.321], [7.31, 10.512, 10.762], [8.829, 3.154, 9.525], [3.498, 8.084, 5.157], [3.162, 9.332, 1.832], [0.936, 8.171, 5.358], [8.793, 10.809, 5.634], [1.385, 2.627, 0.373], [6.691, 5.296, 0.739], [8.893, 6.681, 4.164], [5.804, 6.095, 3.702], [7.678, 7.702, 7.021], [8.863, 10.047, 8.399], [6.085, 10.439, 9.855], [8.948, 4.148, 10.281], [7.891, 7.366, 10.137], [8.634, 1.94, 8.903], [0.55, 7.678, 2.849], [8.24, 9.486, 4.916], [8.39, 1.646, 7.573], [3.88, 10.643, 1.401], [3.346, 3.605, 10.448], [4.305, 8.38, 1.771], [5.73, 5.314, 10.418], [4.869, 0.03, 6.63], [7.469, 3.107, 3.179], [1.444, 5.084, 10.966], [10.739, 8.313, 6.259], [5.176, 0.709, 9.789], [3.372, 7.523, 8.018], [6.316, 2.082, 0.626], [2.096, 8.652, 1.056], [0.463, 0.166, 2.533], [6.115, 10.508, 6.63], [9.297, 8.721, 1.787], [5.233, 8.072, 8.819]], "Si": [[7.865, 8.595, 8.691], [9.037, 7.842, 5.568], [8.836, 0.241, 9.877], [6.819, 0.426, 1.292], [7.465, 5.694, 4.585], [8.067, 9.42, 3.074], [4.438, 1.215, 8.009], [8.726, 1.743, 3.27], [7.824, 8.708, 0.516], [3.46, 0.599, 10.849], [0.398, 6.74, 0.18], [6.571, 8.876, 5.923], [5.294, 4.226, 3.678], [10.136, 4.077, 1.092], [3.735, 4.291, 5.533], [7.792, 11.003, 7.214], [5.085, 3.35, 7.317], [0.619, 8.291, 7.98], [4.529, 6.427, 4.99], [2.238, 0.029, 8.068], [2.411, 8.69, 10.258], [6.09, 6.664, 1.981], [9.814, 7.089, 2.628], [0.465, 10.188, 9.897], [2.774, 9.131, 3.718], [10.14, 10.098, 6.926], [5.075, 3.661, 9.695], [3.153, 10.821, 5.987], [0.132, 1.518, 1.231], [9.949, 10.402, 1.676], [8.401, 5.777, 0.009], [6.47, 6.524, 9.179], [4.066, 6.267, 10.725], [6.484, 3.605, 1.657], [7.215, 3.542, 6.135]]}}, "structure_relaxed_by_dft": {"cubic_cell_side_angstrom": 11.019, "positions_angstrom": {"C": [[0.821, 3.915, 0.415], [9.871, 5.914, 1.14], [2.796, 4.917, 10.606], [5.428, 9.181, 2.101], [2.385, 10.481, 9.894], [7.201, 6.32, 7.376], [2.198, 7.945, 5.96], [8.282, 0.169, 2.397], [2.693, 2.419, 10.849], [5.2, 10.552, 1.785], [1.334, 0.092, 3.58], [1.117, 7.833, 1.524], [2.359, 10.85, 4.391], [8.476, 2.19, 6.262], [2.178, 7.65, 7.334], [8.738, 1.264, 5.212], [3.787, 7.644, 9.447], [5.71, 1.999, 10.393], [0.546, 10.372, 8.03], [7.297, 5.363, 6.424], [0.578, 8.149, 9.834], [4.848, 8.002, 6.032], [10.006, 2.582, 2.203], [10.378, 0.167, 0.025], [4.434, 7.108, 1.293], [4.579, 7.854, 7.418], [1.136, 8.244, 3.941], [6.716, 8.505, 2.084], [6.115, 9.25, 9.099], [7.044, 3.765, 4.331], [7.326, 10.529, 10.737], [8.847, 3.216, 9.408], [3.477, 8.001, 5.127], [3.15, 9.372, 1.811], [0.926, 8.184, 5.372], [8.823, 10.79, 5.65], [1.426, 2.631, 0.418], [6.719, 5.314, 0.74], [8.862, 6.667, 4.147], [5.779, 6.113, 3.706], [7.669, 7.706, 7.002], [8.91, 10.032, 8.421], [6.097, 10.463, 9.811], [8.804, 4.339, 9.918], [7.896, 7.378, 10.137], [8.685, 1.917, 8.904], [0.534, 7.688, 2.856], [8.28, 9.486, 4.901], [8.423, 1.6, 7.592], [3.838, 10.728, 1.441], [3.352, 3.615, 10.432], [4.3, 8.411, 1.758], [5.743, 5.311, 10.431], [4.895, 0.022, 6.603], [7.457, 3.084, 3.188], [1.448, 5.092, 10.984], [10.71, 8.31, 6.276], [5.154, 0.688, 9.794], [3.356, 7.463, 8.011], [6.339, 2.106, 0.592], [2.094, 8.664, 1.058], [0.474, 0.165, 2.587], [6.136, 10.486, 6.634], [9.285, 8.726, 1.765], [5.194, 8.115, 8.764]], "Si": [[7.879, 8.594, 8.691], [9.026, 7.817, 5.574], [8.857, 0.251, 9.892], [6.802, 0.435, 1.27], [7.41, 5.712, 4.57], [8.043, 9.412, 3.061], [4.359, 1.224, 7.968], [8.724, 1.727, 3.306], [7.785, 8.728, 0.507], [3.464, 0.612, 10.874], [0.411, 6.741, 0.184], [6.578, 8.85, 5.864], [5.3, 4.253, 3.67], [10.311, 4.114, 1.403], [3.664, 4.233, 5.49], [7.803, 10.962, 7.24], [5.097, 3.345, 7.294], [0.6, 8.305, 7.994], [4.478, 6.406, 4.961], [2.262, 10.981, 8.086], [2.432, 8.68, 10.262], [6.061, 6.69, 1.986], [9.784, 7.114, 2.615], [0.474, 10.181, 9.921], [2.794, 9.123, 3.69], [10.14, 10.083, 6.926], [5.087, 3.665, 9.685], [3.187, 10.631, 6.013], [0.189, 1.495, 1.249], [9.922, 10.411, 1.692], [8.415, 5.773, 10.999], [6.482, 6.504, 9.171], [4.08, 6.269, 10.75], [6.496, 3.625, 1.63], [7.201, 3.533, 6.17]]}}, "run_times": ["melt and quenches on learned NEPs in LAMMPS, and an anneal on PET-MAD-S 1.6, 6 runs (100 atoms): 4,843 to 5,359 s each on 4 vCPUs (AMD EPYC).", "r²SCAN+rVV10 relaxation in VASP, 5 runs (100 atoms): 256 to 1,002 s each on 16 vCPUs (AMD EPYC, Intel Xeon).", "a step, with no result, 3 runs: 39 to 89 s each on 16 vCPUs (AMD EPYC, Intel Xeon).", "r²SCAN+rVV10 elastic constants in VASP, 5 runs (100 atoms): 519 to 1,454 s each on 16 vCPUs (AMD EPYC, Intel Xeon).", "HSE06 levels in VASP, 3 runs (100 atoms): 67 to 520 s each on 16 vCPUs (AMD EPYC, Intel Xeon).", "r²SCAN optical spectrum in VASP, 3 runs (100 atoms): 473 to 484 s each on 16 vCPUs (AMD EPYC, Intel Xeon)."]}